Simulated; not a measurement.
{"series": "Permittivity and gap: anatase TiO₂ with 1 Al for Ti in 16 formula units, made neutral, in the lowest arrangement found, stress-free", "what_changes": "what makes it neutral", "about": "These values are gathered from the members' own records, and the series may have further members that aren't given here. A pair of members is compared in the methods that have both. The methods disagree on it if two put it in opposite orders, each by more than any stated margin, and it's otherwise too close to tell if one is within that margin. Signs are counted likewise. A percentage is null where the mean size is within the margin. Agreement between methods doesn't show that they're right.", "quantities": [{"quantity": "1000 over the mean static permittivity", "methods_and_checks": ["DFT in VASP at 0 K, in small ordered cells, from structures that the learned potential PET-MAD proposed. Each functional has its own relaxations. A ferroelectric cell's permittivity is that of one frozen domain. So a dopant or strain that makes it more polar can lower it here, and yet raise it at room temperature, by bringing the Curie point nearer. No such permittivity has a check against measurements. Of the checks against measurements that bear on such cells, r²SCAN+rVV10 passed 1 and missed 3, as the members' records say. It missed the check of changes with doping and alloying. A doped cell is one arrangement in one shape of cell, either of which can decide the sign of a change."], "members": [{"member": "1 Cl for O", "note": "By formal charges, its ions' shifts give a polarisation in µC/cm² of 4.5 in r²SCAN+rVV10, 4.4 in PBEsol and 4.3 in the LDA. Its own record lists a doubt.", "r²SCAN+rVV10": 17.7, "PBEsol": 18.7, "LDA": 20.9}, {"member": "1 F for O", "note": "By formal charges, its ions' shifts give a polarisation in µC/cm² of 3.9 in r²SCAN+rVV10, 4 in PBEsol and 3.7 in the LDA.", "r²SCAN+rVV10": 23.9, "PBEsol": 22.0, "LDA": 25.6}, {"member": "1 P for Ti", "note": "As the cell repeats, its added Al and P atoms form endless rows of sites under 4 Å apart. By formal charges, its ions' shifts give a polarisation in µC/cm² of 10.7 in r²SCAN+rVV10, 10.5 in PBEsol and 10.4 in the LDA. Its own record lists a doubt.", "r²SCAN+rVV10": 28.5, "PBEsol": 26.5, "LDA": 29.8}, {"member": "1 Sb for Ti", "note": "As the cell repeats, its added Al and Sb atoms form endless rows of sites under 4 Å apart.", "r²SCAN+rVV10": 26.2, "PBEsol": 24.2, "LDA": 27.9}, {"member": "1 Ta for Ti", "note": "As the cell repeats, its added Al and Ta atoms form endless rows of sites under 4 Å apart.", "r²SCAN+rVV10": 24.4, "PBEsol": 22.4, "LDA": 25.9}, {"member": "1 V for Ti", "note": "As the cell repeats, its added Al and V atoms form endless rows of sites under 4 Å apart. By formal charges, its ions' shifts give a polarisation in µC/cm² of 3.2 in r²SCAN+rVV10, 3.2 in PBEsol and 2.8 in the LDA. Its own record lists a doubt.", "r²SCAN+rVV10": 18.0, "PBEsol": 19.7, "LDA": 23.2}, {"member": "1 interstitial H", "note": "By formal charges, its ions' shifts give a polarisation in µC/cm² of 2.7 in r²SCAN+rVV10, 2.7 in PBEsol and 2.4 in the LDA.", "r²SCAN+rVV10": 23.4, "PBEsol": 21.5, "LDA": 25.1}, {"member": "1 interstitial Li", "r²SCAN+rVV10": 22.0, "PBEsol": 20.1, "LDA": 23.6}], "agreement": {"margin": 0.4, "all methods": {"on_each_member's_sign": {"agree": 8, "disagree": 0}, "on_each_pair's_order": {"agree": 25, "disagree": 0, "too_close_to_tell": 3}}, "PBEsol against r²SCAN+rVV10": {"on_each_member's_sign": {"agree": 8, "disagree": 0}, "on_each_pair's_order": {"agree": 25, "disagree": 0, "too_close_to_tell": 3}, "mean_difference": -1.12, "mean_absolute_difference_as_percent_of_the_mean_size": 7.8, "mean_absolute_difference_in_changes_between_members_as_percent_of_their_mean_size": 33.1}, "LDA against r²SCAN+rVV10": {"on_each_member's_sign": {"agree": 8, "disagree": 0}, "on_each_pair's_order": {"agree": 25, "disagree": 0, "too_close_to_tell": 3}, "mean_difference": 2.24, "mean_absolute_difference_as_percent_of_the_mean_size": 9.7, "mean_absolute_difference_in_changes_between_members_as_percent_of_their_mean_size": 29.0}}}, {"quantity": "the permittivity between fields of ±1 MV/cm along the most polarisable axis", "methods_and_checks": ["DFT in VASP at 0 K, in small ordered cells, from structures that the learned potential PET-MAD proposed. Each functional has its own relaxations. Of the checks against measurements that bear on such cells, r²SCAN+rVV10 passed none and missed 1, as the members' records say. A doped cell is one arrangement in one shape of cell, either of which can decide the sign of a change."], "members": [{"member": "1 Cl for O", "note": "Its own record lists a doubt.", "r²SCAN+rVV10": 83.0, "PBEsol": 93.3, "LDA": 69.5}, {"member": "1 F for O", "r²SCAN+rVV10": 50.4, "PBEsol": 55.1, "LDA": 46.4}, {"member": "1 P for Ti", "note": "As the cell repeats, its added Al and P atoms form endless rows of sites under 4 Å apart. Its own record lists a doubt.", "r²SCAN+rVV10": 43.4, "PBEsol": 46.8, "LDA": 39.0}, {"member": "1 Sb for Ti", "note": "As the cell repeats, its added Al and Sb atoms form endless rows of sites under 4 Å apart.", "r²SCAN+rVV10": 46.8, "PBEsol": 51.3, "LDA": 43.3}, {"member": "1 Ta for Ti", "note": "As the cell repeats, its added Al and Ta atoms form endless rows of sites under 4 Å apart.", "r²SCAN+rVV10": 49.8, "PBEsol": 54.3, "LDA": 46.2}, {"member": "1 V for Ti", "note": "As the cell repeats, its added Al and V atoms form endless rows of sites under 4 Å apart. Its own record lists a doubt.", "r²SCAN+rVV10": 67.8, "PBEsol": 64.6, "LDA": 52.2}, {"member": "1 interstitial H", "r²SCAN+rVV10": 51.5, "PBEsol": 56.5, "LDA": 47.2}, {"member": "1 interstitial Li", "r²SCAN+rVV10": 53.8, "PBEsol": 59.3, "LDA": 49.3}], "agreement": {"margin": 2.1, "all methods": {"on_each_member's_sign": {"agree": 8, "disagree": 0}, "on_each_pair's_order": {"agree": 24, "disagree": 0, "too_close_to_tell": 4}}, "PBEsol against r²SCAN+rVV10": {"on_each_member's_sign": {"agree": 8, "disagree": 0}, "on_each_pair's_order": {"agree": 25, "disagree": 0, "too_close_to_tell": 3}, "mean_difference": 4.34, "mean_absolute_difference_as_percent_of_the_mean_size": 9.2, "mean_absolute_difference_in_changes_between_members_as_percent_of_their_mean_size": 27.0}, "LDA against r²SCAN+rVV10": {"on_each_member's_sign": {"agree": 8, "disagree": 0}, "on_each_pair's_order": {"agree": 24, "disagree": 0, "too_close_to_tell": 4}, "mean_difference": -6.67, "mean_absolute_difference_as_percent_of_the_mean_size": 12.0, "mean_absolute_difference_in_changes_between_members_as_percent_of_their_mean_size": 34.4}}}, {"quantity": "the gap, in eV", "methods_and_checks": ["DFT in VASP at 0 K, in small ordered cells, from structures that the learned potential PET-MAD proposed. Each functional has its own relaxations, but for the hybrids and any G₀W₀, which are on the r²SCAN+rVV10 structures. Of the checks against measurements that bear on such cells, HSE06 passed 1 and missed none, as the members' records say. A doped cell is one arrangement in one shape of cell, either of which can decide the sign of a change."], "members": [{"member": "1 Cl for O", "note": "Its own record lists a doubt.", "r²SCAN+rVV10": 2.5, "PBEsol": 2.12, "LDA": 2.09, "HSE06": 3.66, "dielectric-dependent hybrid": 3.52}, {"member": "1 F for O", "r²SCAN+rVV10": 2.56, "PBEsol": 2.16, "LDA": 2.14, "HSE06": 3.72, "dielectric-dependent hybrid": 3.61}, {"member": "1 P for Ti", "note": "As the cell repeats, its added Al and P atoms form endless rows of sites under 4 Å apart. Its own record lists a doubt.", "r²SCAN+rVV10": 2.51, "PBEsol": 2.12, "LDA": 2.09, "HSE06": 3.66, "dielectric-dependent hybrid": 3.63}, {"member": "1 Sb for Ti", "note": "As the cell repeats, its added Al and Sb atoms form endless rows of sites under 4 Å apart.", "r²SCAN+rVV10": 2.57, "PBEsol": 2.19, "LDA": 2.15, "HSE06": 3.75, "dielectric-dependent hybrid": 3.64}, {"member": "1 Ta for Ti", "note": "As the cell repeats, its added Al and Ta atoms form endless rows of sites under 4 Å apart.", "r²SCAN+rVV10": 2.57, "PBEsol": 2.18, "LDA": 2.15, "HSE06": 3.73, "dielectric-dependent hybrid": 3.61}, {"member": "1 V for Ti", "note": "As the cell repeats, its added Al and V atoms form endless rows of sites under 4 Å apart. Its own record lists a doubt.", "r²SCAN+rVV10": 2.23, "PBEsol": 1.98, "LDA": 1.94, "HSE06": 3.36, "dielectric-dependent hybrid": 3.25}, {"member": "1 interstitial H", "r²SCAN+rVV10": 2.55, "PBEsol": 2.15, "LDA": 2.13, "HSE06": 3.71, "dielectric-dependent hybrid": 3.58}, {"member": "1 interstitial Li", "r²SCAN+rVV10": 2.53, "PBEsol": 2.13, "LDA": 2.1, "HSE06": 3.68, "dielectric-dependent hybrid": 3.56}], "agreement": {"margin": 0.02, "all methods": {"on_each_member's_sign": {"agree": 8, "disagree": 0}, "on_each_pair's_order": {"agree": 14, "disagree": 1, "too_close_to_tell": 13}}, "PBEsol against r²SCAN+rVV10": {"on_each_member's_sign": {"agree": 8, "disagree": 0}, "on_each_pair's_order": {"agree": 18, "disagree": 0, "too_close_to_tell": 10}, "mean_difference": -0.374, "mean_absolute_difference_as_percent_of_the_mean_size": 14.9, "mean_absolute_difference_in_changes_between_members_as_percent_of_their_mean_size": 41.7}, "LDA against r²SCAN+rVV10": {"on_each_member's_sign": {"agree": 8, "disagree": 0}, "on_each_pair's_order": {"agree": 18, "disagree": 0, "too_close_to_tell": 10}, "mean_difference": -0.404, "mean_absolute_difference_as_percent_of_the_mean_size": 16.1, "mean_absolute_difference_in_changes_between_members_as_percent_of_their_mean_size": 35.5}, "HSE06 against r²SCAN+rVV10": {"on_each_member's_sign": {"agree": 8, "disagree": 0}, "on_each_pair's_order": {"agree": 18, "disagree": 0, "too_close_to_tell": 10}, "mean_difference": 1.16, "mean_absolute_difference_as_percent_of_the_mean_size": 46.2, "mean_absolute_difference_in_changes_between_members_as_percent_of_their_mean_size": 14.8}, "dielectric-dependent hybrid against r²SCAN+rVV10": {"on_each_member's_sign": {"agree": 8, "disagree": 0}, "on_each_pair's_order": {"agree": 15, "disagree": 1, "too_close_to_tell": 12}, "mean_difference": 1.05, "mean_absolute_difference_as_percent_of_the_mean_size": 41.9, "mean_absolute_difference_in_changes_between_members_as_percent_of_their_mean_size": 35.2}}}]}